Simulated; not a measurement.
{"formula": "Cu2GaSe2S", "space_group": "Cc", "property": "Bader charges", "method": {"name": "r²SCAN, with Bader's analysis of the density", "program": "our DFT code", "known_error": "In our tests on over 100 crystals, our DFT code's and VASP's mean charges of an element differed by 0.01 e in the median, and by about 0.3 e at most, in perchlorates, where our DFT code's match a calculation with all the electrons."}, "notes": ["Sites are numbered by element in the order of the structure's list, and are given only where an element's atoms differ by 0.05 e or more.", "A Bader charge is not an oxidation state: in a salt it's usually smaller, and in an alloy it also counts how the atoms share the space.", "Our own script averages the atoms' charges, and gives any maximum of the density on a bond between two like atoms of a non-metal or metalloid to those atoms.", "Electrons between the atoms, as in an electride, count as an atom's unless the density has a maximum there."], "structure": {"cell": {"a": 6.673, "b": 11.586, "c": 6.617, "beta": 108.75}, "sites": [["Cu", "4a", 0, 0.091, 0], ["Cu", "4a", 0.0303, 0.2489, 0.4824], ["Ga", "4a", 0.0191, 0.41, 0.0077], ["Se", "4a", 0.3854, 0.0872, 0.1186], ["Se", "4a", 0.3984, 0.4149, 0.1222], ["S", "4a", 0.388, 0.2499, 0.6233]], "relaxed_in": "r²SCAN", "starting_structure": "a calculated one from the Open Quantum Materials Database"}, "values": {"mean_charges_e": {"Cu": 0.53, "Ga": 1.11, "Se": -0.67, "S": -0.82}, "charges_of_unlike_sites_e": {"Se1": -0.71, "Se2": -0.64}, "mean_basin_volumes_Å3": {"Cu": 14.1, "Ga": 14.0, "Se": 27.6, "S": 23.7}}, "ground_state": {"method": "r²SCAN", "program": "our DFT code", "energy_above_hull_meV_per_atom": 2, "magnetic_order": "none"}, "run_times": {"this_property": ["Our DFT code, r²SCAN single point with Bader charges (12 atoms, 420 k-points): 35 s on 16 vCPUs (AMD EPYC)."]}}